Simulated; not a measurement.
{"material": "amorphous InGaZnO₄", "defect": "O vacancy", "method": "These results are calculated by density functional theory, in the hybrid HSE06 unless a key names another functional. The film is modelled by 6 periodic cells, with no surface, which were chosen from 8 for a low energy and a wide gap. First the learned potential PET-MAD-S 1.6 quenched them from the melt at about 60 K/ps, with springs to keep hot anions from pairing. r²SCAN then aged each by keeping whichever of over 100 local disturbances lowered it, and r²SCAN+rVV10 relaxed it to zero stress. Plain r²SCAN then relaxed its atoms once more. Each site is a random O atom of a cell. The film only relaxes about the defect, and isn't melted or annealed with it. The search can move the defect by a bond or more, and to another place at each charge. Our plane-wave PAW DFT code relaxed each charge at fixed volume and spin, first in r²SCAN (500 eV) from distorted starts and from the neighbouring charges' structures, and then in HSE06 (450 eV) from the best of those, at the k-point (¼, ¼, ¼), with Γ too for the band edges. Spin–orbit coupling and zero-point motion are left out. Charged cells have Kumagai and Oba's correction, and vertical levels that of Gake et al., both in our own code, with the film's dielectric constants from perturbation theory in r²SCAN, at Γ in one to three of its cells.", "known_error": "In our tests, mostly on vacancies, H and main-group guests in oxides and nitrides, a site's thermodynamic level in HSE06 moved by 0.05 eV in VASP at the same structures (root mean square), by 0.2 in a cell four times as large, and by 0.2 with 60% more starts, which moved a mean of six sites by 0.1. Most hardly moved, and a few by 1 eV or more. Those starts moved HSE06's vertical levels by 0.4 eV, and formation energies in both HSE06 and r²SCAN by 0.2, apart from two sites in Si₃N₄. Where we compared them, HSE06's gaps of such cells lay from about 1.5 eV under measured ones (SiO₂ and AlN) to about 1 over (Nb₂O₅), so whether a level near an edge is in a real film's gap isn't settled.", "check_against_measurements": "In HSE06, eleven vertical levels in amorphous oxides were 0.9 eV from measured absorption, photoemission and detrapping energies (root mean square), which misses our bar of 0.6, though an absorption also has the attraction that these leave out. The error in a change was 1.2 eV, against 2.1 for predicting none. HSE06's thermodynamic levels in two silicate glasses failed against redox potentials in melts: under 80% of pairs were in order, and changes were worse than predicting none. A melt compensates each charge and these cells don't, and the errors follow the defect's charge, by about 1 eV for each unit.", "definitions": "A level is the Fermi level at which two relaxed charges are equal in energy, whatever barrier lies between them. A vertical level keeps the atoms of its first charge, and has no attraction between electron and hole. Each method's edges are its own highest filled and lowest empty levels of the same cell with nothing added. They can be tail states, and they and the film's own traps can lie on the miscoordinated atoms that a fast quench leaves. U is the level at which a charge gains an electron less that at which it loses one. It is given only at sites where every carrier is on or beside the defect, so its mean needn't be the difference of the mean levels. A carrier counts as spread if under about half of it lies in a sphere of 15 atoms' volume. So small a cell can't hold a shallow, hydrogen-like state. A state with no unpaired electron is spin-restricted. Each method has its own state of each charge, which is the lowest that it found, except that one with a spread carrier has to be 0.7 eV lower to count, and one with a carrier trapped elsewhere 0.5 eV. Charges that weren't tried can be lower, as the film itself can trap further carriers. A bond is any contact within 0.45 Å of the covalent radii's sum that no third atom bridges at over 80°. Formation energies have the Fermi level at the method's own valence edge, and exchange atoms with O₂ molecules. They leave out what the glass itself gained, where undoing the defect shows a gain. That as first relaxed is of the vacancy where it was made, with no search. An atom's spin or share is that in its Voronoi cell.", "charges_tried": ["+2", "+1", "0", "−1", "−2"], "site": "12 of 12", "place_angstrom": [8.71, 8.5, 2.8], "bonds_of_the_O_that_was_there_in_r2scan": "In at 2.09, Zn at 2.20, In at 2.29, In at 2.30 Å", "the_host_cells_atoms_by_number_of_bonds_in_r2scan": {"Ga": {"4": 10, "5": 4, "6": 1}, "In": {"5": 8, "6": 7}, "O": {"3": 29, "4": 31}, "Zn": {"3": 1, "4": 10, "5": 4}}, "structure_before_relaxing_made_from_the_r2scan_host": {"lattice_angstrom": [[10.852, 0.009, 0.116], [0.005, 11.096, 0.023], [0.115, 0.02, 10.898]], "positions_angstrom": {"Ga1": [1.98, 8.16, 0.97], "Ga2": [5.51, 4.21, 3.62], "Ga3": [10.78, 1.68, 2.45], "Ga4": [3.16, 4.22, 8.77], "Ga5": [2.85, 0.72, 4.8], "Ga6": [7.01, 8.14, 6.9], "Ga7": [9.15, 3.21, 10.74], "Ga8": [-0.01, 5.17, 2.72], "Ga9": [3.76, 7.09, 9.47], "Ga10": [5.55, 5.18, 7.57], "Ga11": [4.86, 7.73, 2.02], "Ga12": [4.9, 6.99, 5.09], "Ga13": [1.64, 10.48, 9.37], "Ga14": [3.97, 1.52, 7.95], "Ga15": [0.06, 2.41, 5.04], "In16": [0.74, 5.44, 10.12], "In17": [9.33, 0.13, 10.84], "In18": [3.83, 9.48, 6.91], "In19": [6.89, 8.58, 10.39], "In20": [1.81, 6.89, 6.87], "In21": [9.7, 8.4, 8.48], "In22": [9.42, 7.43, 0.89], "In23": [0.25, 2.29, 8.01], "In24": [10.63, 9.72, 3.07], "In25": [7.03, 9.74, 2.78], "In26": [8.84, 0.07, 5.67], "In27": [7.78, 1.88, 2.81], "In28": [2.65, 11.22, 1.82], "In29": [6.36, 1.34, 10.68], "In30": [6.59, 5.05, 0.94], "O31": [7.24, 0.03, 4.24], "O32": [2.4, 2.44, 8.46], "O33": [6.36, 2.83, 1.26], "O34": [9.89, 6.07, 4.13], "O35": [5.69, 9.21, 1.35], "O36": [6.45, 10.56, 9.72], "O37": [4.61, 5.48, 9.2], "O38": [4.25, 0.77, 0.54], "O39": [7.52, 0.29, 1.38], "O40": [4.84, 8.38, 10.06], "O41": [3.23, 7.75, 5.34], "O42": [2.32, 6.85, 10.66], "O43": [8.4, 1.73, 9.76], "O44": [2.53, 4.11, 10.57], "O45": [-0.14, 0.96, 6.41], "O46": [4.26, 1.05, 6.19], "O47": [10.74, 3.49, 9.83], "O48": [7.59, 7.55, 8.59], "O49": [2.96, 8.03, 8.11], "O50": [9.97, 6.67, 9.68], "O51": [7.92, 4.44, 10.33], "O52": [2.38, 10.36, 5.8], "O53": [7.41, 1.24, 6.77], "O54": [4.79, 6.08, 1.21], "O55": [9.07, 9.21, 10.45], "O56": [1.63, 5.49, 5.31], "O57": [1.62, 2.02, 1.53], "O58": [10.26, 9.62, 5.09], "O59": [10.41, 0.04, 1.59], "O60": [4.02, 0.57, 3.37], "O61": [1.85, 5.41, 2.53], "O62": [0.33, 8.14, 1.71], "O63": [2.05, 2.44, 4.96], "O64": [2.31, 9.88, 11.06], "O65": [9.35, 2.55, 1.52], "O66": [4.03, 3.65, 2.54], "O67": [5.84, 9.59, 6.77], "O68": [3.09, 8.12, 2.42], "O69": [3.36, 10.88, 8.65], "O70": [6.24, 2.58, 4.07], "O71": [5.53, 6.85, 6.8], "O72": [7.85, 7.39, 5.49], "O73": [10.42, 3.55, 6.54], "O74": [10.58, 7.14, 6.85], "O75": [5.79, 7.75, 3.66], "O76": [4.19, 3.95, 7.16], "O77": [1.3, 11.23, 3.43], "O78": [8.48, 9.68, 7.24], "O79": [10.24, 5.44, 1.14], "O80": [9.61, 1.44, 4.08], "O81": [7.25, 4.56, 7.67], "O82": [7.41, 6.98, 0.69], "O83": [0.5, 0.83, 9.68], "O84": [4.46, 5.23, 4.71], "O85": [0.61, 9.52, 8.22], "O86": [7.01, 5.08, 3.0], "O87": [1.76, 5.32, 8.25], "O88": [5.48, 2.07, 8.86], "O89": [0.21, 3.41, 3.37], "Zn90": [6.93, 10.81, 7.91], "Zn91": [4.45, 10.25, 10.31], "Zn92": [3.23, 5.01, 1.14], "Zn93": [7.74, 6.73, 3.68], "Zn94": [10.51, 5.32, 5.87], "Zn95": [1.59, 2.38, 10.54], "Zn96": [7.19, 2.69, 8.01], "Zn97": [9.67, 7.8, 5.23], "Zn98": [2.2, 3.36, 3.05], "Zn99": [2.99, 4.13, 5.66], "Zn100": [5.96, 1.13, 5.34], "Zn101": [0.63, 10.22, 6.4], "Zn102": [4.82, 1.91, 2.2], "Zn103": [8.26, 5.74, 8.96], "Zn104": [2.43, 6.71, 3.83]}}, "gap_in_hse06_ev": 2.77, "gap_in_r2scan_ev": 1.54, "levels": [{"charges": "+2/+1", "above_valence_edge_in_hse06_ev": 2.88, "below_conduction_edge_in_hse06_ev": -0.11, "above_valence_edge_in_r2scan_ev": 1.93, "notes_on_hse06": ["Here it lies above the conduction edge, so charge +1 is at best metastable."]}, {"charges": "+1/0", "above_valence_edge_in_hse06_ev": 2.23, "below_conduction_edge_in_hse06_ev": 0.54, "above_valence_edge_in_r2scan_ev": 1.32}, {"charges": "0/−1", "above_valence_edge_in_hse06_ev": null, "below_conduction_edge_in_hse06_ev": null, "notes_on_hse06": ["Here there is no value, as a carrier is spread over the cell at charge −1."]}, {"charges": "−1/−2", "above_valence_edge_in_hse06_ev": null, "below_conduction_edge_in_hse06_ev": null, "notes_on_hse06": ["Here there is no value, as a carrier is spread over the cell at charge −1."]}, {"charges": "+2/0", "above_valence_edge_in_hse06_ev": 2.55, "below_conduction_edge_in_hse06_ev": 0.21, "above_valence_edge_in_r2scan_ev": 1.62}, {"charges": "0/−2", "above_valence_edge_in_hse06_ev": 3.46, "below_conduction_edge_in_hse06_ev": -0.69, "above_valence_edge_in_r2scan_ev": 2.54, "notes_on_hse06": ["Here it lies above the conduction edge, so charge −2 is at best metastable."]}], "vertical_levels": [{"from_charge": "+1", "to_charge": "+2", "above_valence_edge_in_hse06_ev": 2.0, "below_conduction_edge_in_hse06_ev": 0.77}, {"from_charge": "0", "to_charge": "+1", "above_valence_edge_in_hse06_ev": 0.9, "below_conduction_edge_in_hse06_ev": 1.87}, {"from_charge": "−2", "to_charge": "−1", "above_valence_edge_in_hse06_ev": 2.07, "below_conduction_edge_in_hse06_ev": 0.7}], "u_by_charge_in_hse06_ev": {"+1": -0.65}, "neutral_formation_energy_as_first_relaxed_in_hse06_ev": 3.17, "neutral_formation_energy_as_first_relaxed_in_r2scan_ev": 3.44, "states_in_hse06": [{"charge": "+2", "unpaired_electrons": 0, "lowest_of_the_charges_tried_at_fermi_levels": "below 2.55 eV", "formation_energy_in_hse06_ev": -2.17, "formation_energy_in_r2scan_ev": -0.07, "correction_included_in_hse06_ev": 0.3, "O_atoms_that_moved_over_1.2_angstrom_and_may_have_moved_the_defect": 1, "unpaired_electrons_tried_in_either_method": [0], "starts": {"HSE06": 2, "r²SCAN": 9}, "largest_force_ev_per_angstrom": 0.016, "relaxed_positions_of_atoms_that_moved_over_0.15_angstrom": {"Ga1": [1.79, 8.24, 0.82], "Ga5": [3.17, 0.91, 4.99], "Ga6": [7.06, 8.23, 6.75], "Ga9": [3.85, 7.11, 9.72], "Ga10": [5.59, 5.32, 7.52], "Ga11": [4.6, 7.78, 1.71], "Ga12": [4.92, 7.08, 4.87], "Ga13": [1.63, 10.35, 9.07], "In16": [0.7, 5.29, 10.17], "In17": [9.54, 0.06, 10.56], "In19": [6.95, 8.56, 10.12], "In20": [1.75, 7.01, 7.13], "In22": [9.31, 7.35, 0.74], "In24": [10.3, 9.69, 2.9], "In25": [6.94, 9.62, 3.18], "In26": [8.98, 0.14, 5.77], "In27": [7.78, 1.7, 2.78], "In28": [2.6, 10.95, 1.9], "In29": [6.28, 1.25, 10.77], "In30": [6.47, 5.05, 0.84], "O31": [7.37, 0.08, 4.4], "O32": [2.54, 2.44, 8.61], "O35": [8.55, 8.41, 2.6], "O36": [6.28, 10.47, 9.7], "O37": [4.74, 5.59, 9.22], "O38": [3.95, 0.82, 0.41], "O39": [6.59, 0.15, 1.78], "O40": [4.85, 8.4, 10.74], "O43": [8.3, 1.63, 9.98], "O45": [0.02, 0.94, 6.4], "O46": [4.48, 1.28, 6.24], "O47": [10.58, 3.47, 9.78], "O48": [7.58, 7.5, 8.41], "O49": [3.29, 7.96, 8.2], "O52": [2.56, 10.47, 5.71], "O53": [7.57, 1.32, 6.92], "O55": [9.04, 9.2, 10.26], "O56": [1.65, 5.59, 5.55], "O57": [1.53, 1.85, 1.44], "O59": [9.58, 0.14, 1.68], "O60": [3.86, 0.63, 3.34], "O61": [1.75, 5.85, 2.53], "O62": [0.13, 8.3, 1.43], "O64": [2.18, 9.87, 10.77], "O65": [9.28, 2.69, 1.66], "O68": [3.05, 8.73, 2.09], "O69": [3.38, 10.85, 8.48], "O71": [5.69, 6.86, 6.51], "O72": [7.71, 7.89, 5.08], "O75": [5.51, 8.06, 3.32], "O76": [4.2, 4.11, 7.19], "O77": [0.94, 11.1, 3.1], "O82": [7.26, 7.03, 0.52], "O83": [0.37, 0.57, 9.34], "O84": [4.38, 5.34, 4.54], "O85": [0.83, 9.19, 7.86], "O86": [6.87, 5.21, 2.9], "O89": [0.38, 3.45, 3.37], "Zn91": [4.26, 10.27, 10.2], "Zn92": [3.07, 5.01, 1.34], "Zn93": [7.93, 6.61, 3.58], "Zn95": [2.62, 2.18, 10.71], "Zn96": [7.19, 2.78, 8.16], "Zn98": [2.23, 2.96, 2.99], "Zn100": [6.24, 1.39, 5.47], "Zn101": [0.76, 10.22, 6.07], "Zn102": [4.94, 1.8, 2.29], "Zn104": [2.35, 6.65, 4.09]}}, {"charge": "+1", "unpaired_electrons": 1, "carriers": "on or beside the defect", "formation_energy_in_hse06_ev": 0.7, "formation_energy_in_r2scan_ev": 1.86, "correction_included_in_hse06_ev": 0.02, "O_atoms_that_moved_over_1.2_angstrom_and_may_have_moved_the_defect": 1, "atoms_with_most_spin": [{"atom": "In25", "spin": 0.19, "from_where_the_vacancy_was_made_angstrom": 2.2, "bonds": "O at 2.07, O at 2.13, O at 2.15, O at 2.20 Å"}, {"atom": "Ga11", "spin": 0.13, "from_where_the_vacancy_was_made_angstrom": 4.2, "bonds": "O at 1.82, O at 1.87, O at 1.90, O at 2.04 Å"}], "other_minima": [{"uncorrected_energy_over_this_in_hse06_ev": 0.18, "unpaired_electrons": 1}], "unpaired_electrons_tried_in_either_method": [1], "starts": {"HSE06": 2, "r²SCAN": 28}, "largest_force_ev_per_angstrom": 0.043, "relaxed_positions_of_atoms_that_moved_over_0.15_angstrom": {"Ga1": [1.81, 8.23, 0.84], "Ga5": [3.14, 0.87, 4.96], "Ga9": [3.85, 7.11, 9.73], "Ga11": [4.68, 7.86, 1.75], "Ga12": [4.88, 7.01, 4.94], "Ga13": [1.63, 10.36, 9.09], "In17": [9.52, 0.09, 10.54], "In18": [3.86, 9.36, 6.83], "In19": [6.95, 8.59, 10.17], "In20": [1.78, 6.96, 7.1], "In22": [9.32, 7.34, 0.77], "In24": [10.28, 9.68, 2.91], "In25": [6.83, 9.66, 2.93], "In27": [7.81, 1.73, 2.79], "In28": [2.59, 10.94, 1.88], "In30": [6.44, 5.07, 0.83], "O32": [2.52, 2.42, 8.59], "O33": [6.23, 2.93, 1.14], "O35": [8.53, 8.41, 2.65], "O36": [6.31, 10.52, 9.7], "O37": [4.73, 5.57, 9.24], "O38": [3.95, 0.84, 0.38], "O39": [6.59, 0.33, 1.7], "O40": [4.83, 8.42, 10.68], "O43": [8.32, 1.67, 9.93], "O46": [4.46, 1.25, 6.2], "O47": [10.59, 3.49, 9.76], "O49": [3.24, 7.96, 8.22], "O52": [2.56, 10.42, 5.69], "O53": [7.54, 1.27, 6.85], "O55": [9.05, 9.22, 10.28], "O56": [1.65, 5.5, 5.54], "O57": [1.53, 1.84, 1.43], "O59": [9.57, 0.13, 1.67], "O60": [3.86, 0.63, 3.31], "O61": [1.75, 5.8, 2.53], "O62": [0.14, 8.28, 1.47], "O64": [2.17, 9.87, 10.79], "O65": [9.28, 2.68, 1.64], "O68": [3.06, 8.74, 2.09], "O69": [3.37, 10.85, 8.47], "O71": [5.59, 6.88, 6.62], "O72": [7.79, 7.63, 5.25], "O75": [5.51, 7.97, 3.46], "O77": [0.93, 11.1, 3.09], "O82": [7.28, 7.04, 0.55], "O83": [0.38, 0.59, 9.37], "O85": [0.81, 9.24, 7.88], "O86": [6.88, 5.18, 2.9], "O89": [0.36, 3.4, 3.36], "Zn91": [4.29, 10.29, 10.19], "Zn92": [3.1, 5.02, 1.33], "Zn93": [7.86, 6.63, 3.6], "Zn95": [2.6, 2.17, 10.7], "Zn98": [2.23, 2.95, 2.99], "Zn100": [6.2, 1.26, 5.38], "Zn101": [0.76, 10.21, 6.1], "Zn102": [4.95, 1.81, 2.23], "Zn104": [2.31, 6.61, 4.08]}}, {"charge": "0", "unpaired_electrons": 0, "carriers": "on or beside the defect", "lowest_of_the_charges_tried_at_fermi_levels": "above 2.55 eV", "formation_energy_in_hse06_ev": 2.94, "formation_energy_in_r2scan_ev": 3.17, "O_atoms_that_moved_over_1.2_angstrom_and_may_have_moved_the_defect": 1, "shortest_new_or_shortened_unbridged_contacts_between_the_films_cations": ["Ga11–In25 at 2.67 Å"], "other_minima": [{"uncorrected_energy_over_this_in_hse06_ev": 0.23, "unpaired_electrons": 0}], "unpaired_electrons_tried_in_either_method": [0, 2], "starts": {"HSE06": 3, "r²SCAN": 41}, "largest_force_ev_per_angstrom": 0.02, "relaxed_positions_of_atoms_that_moved_over_0.15_angstrom": {"Ga1": [1.89, 8.33, 0.88], "Ga4": [3.2, 4.32, 8.97], "Ga5": [3.03, 0.82, 4.88], "Ga9": [3.88, 7.15, 9.78], "Ga11": [4.85, 8.08, 1.97], "Ga12": [4.59, 6.83, 5.16], "Ga13": [1.55, 10.46, 9.17], "In16": [0.7, 5.38, 10.28], "In19": [6.92, 8.61, 10.22], "In20": [1.76, 6.97, 7.22], "In24": [10.46, 9.71, 3.02], "In25": [6.81, 9.79, 2.55], "In28": [2.67, 11.0, 1.95], "In30": [6.46, 5.17, 0.95], "O32": [2.46, 2.42, 8.71], "O34": [10.53, 6.2, 4.31], "O35": [8.58, 8.51, 2.72], "O37": [4.71, 5.57, 9.32], "O38": [4.05, 0.89, 0.44], "O39": [7.42, 0.31, 1.24], "O40": [4.83, 8.5, 10.58], "O41": [2.96, 7.66, 5.47], "O44": [2.67, 4.14, 10.76], "O46": [4.36, 1.27, 6.16], "O47": [10.59, 3.59, 9.77], "O49": [3.2, 8.0, 8.29], "O51": [7.89, 4.54, 10.46], "O52": [2.53, 10.39, 5.7], "O54": [4.74, 6.33, 1.25], "O56": [1.74, 5.33, 5.81], "O59": [10.22, 0.04, 1.56], "O61": [1.86, 5.44, 2.7], "O64": [2.18, 9.97, 10.84], "O68": [3.13, 8.85, 2.14], "O69": [3.31, 10.93, 8.5], "O74": [10.53, 7.04, 6.96], "O75": [5.41, 7.64, 3.76], "O76": [4.2, 3.9, 7.42], "O77": [1.14, 11.18, 3.36], "O82": [7.34, 7.09, 0.62], "O83": [0.24, 0.63, 9.43], "O84": [4.57, 5.0, 4.99], "O85": [0.77, 9.29, 7.97], "O86": [6.95, 5.22, 2.98], "O87": [1.77, 5.37, 8.52], "Zn91": [4.29, 10.35, 10.16], "Zn92": [3.23, 5.2, 1.34], "Zn93": [7.33, 7.03, 3.61], "Zn94": [10.63, 5.22, 6.12], "Zn95": [2.61, 2.19, 10.76], "Zn99": [3.08, 3.97, 5.82], "Zn101": [0.72, 10.21, 6.18], "Zn104": [1.84, 6.53, 4.27]}}, {"charge": "−1", "unpaired_electrons": 1, "carriers": "some spread over the cell", "O_atoms_that_moved_over_1.2_angstrom_and_may_have_moved_the_defect": 1, "shortest_new_or_shortened_unbridged_contacts_between_the_films_cations": ["Ga11–In25 at 2.66 Å"], "atoms_with_most_spin": [{"atom": "In23", "spin": 0.04, "from_where_the_vacancy_was_made_angstrom": 7.7, "bonds": "O at 2.09, O at 2.11, O at 2.13, O at 2.23, O at 2.28 Å"}], "other_minima": [{"uncorrected_energy_over_this_in_hse06_ev": 0.35, "unpaired_electrons": 1, "carriers": "some trapped elsewhere in the film"}], "unpaired_electrons_tried_in_either_method": [1], "starts": {"HSE06": 4, "r²SCAN": 34}, "largest_force_ev_per_angstrom": 0.028, "relaxed_positions_of_atoms_that_moved_over_0.15_angstrom": {"Ga1": [1.9, 8.34, 0.89], "Ga4": [3.21, 4.32, 8.98], "Ga5": [3.04, 0.84, 4.88], "Ga9": [3.89, 7.15, 9.8], "Ga11": [4.86, 8.09, 1.98], "Ga12": [4.59, 6.83, 5.17], "Ga13": [1.56, 10.46, 9.16], "In16": [0.7, 5.38, 10.29], "In19": [6.93, 8.61, 10.22], "In20": [1.75, 6.98, 7.23], "In24": [10.46, 9.71, 3.02], "In25": [6.81, 9.8, 2.54], "In28": [2.67, 11.01, 1.96], "In30": [6.46, 5.17, 0.94], "O32": [2.47, 2.43, 8.71], "O34": [10.52, 6.2, 4.31], "O35": [8.57, 8.51, 2.73], "O37": [4.73, 5.57, 9.34], "O38": [4.06, 0.89, 0.45], "O39": [7.43, 0.32, 1.24], "O40": [4.83, 8.51, 10.59], "O41": [2.96, 7.67, 5.48], "O42": [2.34, 6.87, 10.82], "O44": [2.67, 4.15, 10.77], "O46": [4.37, 1.28, 6.17], "O47": [10.6, 3.6, 9.77], "O49": [3.21, 8.0, 8.3], "O51": [7.9, 4.55, 10.46], "O52": [2.54, 10.39, 5.7], "O54": [4.74, 6.35, 1.26], "O56": [1.74, 5.35, 5.81], "O59": [10.24, 0.04, 1.55], "O61": [1.86, 5.44, 2.71], "O64": [2.19, 9.97, 10.85], "O68": [3.13, 8.85, 2.15], "O69": [3.32, 10.93, 8.5], "O74": [10.51, 7.03, 6.97], "O75": [5.41, 7.63, 3.77], "O76": [4.2, 3.92, 7.43], "O77": [1.14, 11.19, 3.36], "O82": [7.34, 7.09, 0.62], "O83": [0.25, 0.62, 9.42], "O84": [4.56, 5.0, 4.98], "O85": [0.78, 9.28, 7.97], "O86": [6.95, 5.22, 2.98], "O87": [1.79, 5.38, 8.52], "Zn91": [4.3, 10.35, 10.16], "Zn92": [3.23, 5.21, 1.35], "Zn93": [7.33, 7.04, 3.61], "Zn94": [10.62, 5.22, 6.12], "Zn95": [2.61, 2.2, 10.76], "Zn99": [3.07, 3.99, 5.83], "Zn101": [0.73, 10.22, 6.17], "Zn104": [1.82, 6.55, 4.27]}}, {"charge": "−2", "unpaired_electrons": 0, "carriers": "on or beside the defect", "formation_energy_in_hse06_ev": 9.85, "formation_energy_in_r2scan_ev": 8.24, "correction_included_in_hse06_ev": 0.54, "shortest_new_or_shortened_unbridged_contacts_between_the_films_cations": ["In24–In28 at 2.71 Å"], "unpaired_electrons_tried_in_either_method": [0], "starts": {"HSE06": 1, "r²SCAN": 39}, "largest_force_ev_per_angstrom": 0.044, "relaxed_positions_of_atoms_that_moved_over_0.15_angstrom": {"Ga5": [2.78, 0.96, 4.88], "In17": [9.46, 0.13, 10.95], "In18": [3.79, 9.58, 6.79], "In24": [11.41, 9.97, 3.18], "In25": [7.59, 9.52, 2.67], "In28": [2.72, 11.09, 1.88], "O31": [7.2, -0.08, 4.13], "O35": [5.89, 9.15, 1.46], "O40": [4.83, 8.35, 10.21], "O45": [-0.26, 0.97, 6.51], "O52": [2.32, 10.44, 5.68], "O56": [1.66, 5.66, 5.33], "O58": [10.3, 9.67, 4.91], "O59": [10.29, 0.07, 1.87], "O60": [3.91, 0.74, 3.45], "O63": [2.18, 2.72, 5.11], "O64": [2.32, 9.75, 10.86], "O68": [3.14, 7.97, 2.35], "O75": [5.78, 7.53, 3.69], "O77": [0.93, 12.04, 3.98], "O80": [9.31, 1.7, 4.2], "O82": [7.5, 6.91, 0.56], "Zn93": [7.63, 6.56, 3.82], "Zn99": [3.01, 4.3, 5.77], "Zn100": [5.89, 0.98, 5.2]}}]}